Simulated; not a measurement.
{"formula": "Pt2ZrO6", "space_group": "P-31m", "property": "Bader charges", "method": {"name": "r²SCAN, with Bader's analysis of the density", "program": "our DFT code", "known_error": "In our tests on over 100 crystals, our DFT code's and VASP's mean charges of an element differed by 0.01 e in the median, and by about 0.3 e at most, in perchlorates, where our DFT code's match a calculation with all the electrons."}, "notes": ["A Bader charge is not an oxidation state: in a salt it's usually smaller, and in an alloy it also counts how the atoms share the space.", "Our own script averages the atoms' charges, and gives any maximum of the density on a bond between two like atoms of a non-metal or metalloid to those atoms.", "The values leave out spin–orbit coupling.", "The remaining notes are on the crystal's structure and ground state.", "In our tests on compounds of Rh, Ir, Pd, Pt or Au with oxygen or a halogen, the gap in r²SCAN was typically 30 to 50% narrower than HSE06's, which may itself be too wide.", "With spin–orbit coupling a gap in r²SCAN is usually too narrow, so it needn't be nearer the real one than the gap without."], "structure": {"cell": {"a": 5.198, "c": 4.426}, "sites": [["Pt", "2c", "1/3", "2/3", 0], ["Zr", "1b", 0, 0, 0.5], ["O", "6k", 0.3406, 0, 0.2365]], "relaxed_in": "r²SCAN", "starting_structure": "a calculated one from the Alexandria database"}, "values": {"mean_charges_e": {"Pt": 1.68, "Zr": 2.71, "O": -1.01}, "mean_basin_volumes_Å3": {"Pt": 12.3, "Zr": 10.5, "O": 11.4}}, "ground_state": {"method": "r²SCAN", "program": "our DFT code", "energy_above_hull_meV_per_atom": 68, "magnetic_order": "none"}, "run_times": {"this_property": ["Our DFT code, r²SCAN single point with Bader charges (9 atoms, 441 k-points): 10 s on 4 vCPUs (AMD EPYC)."]}}